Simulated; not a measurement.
{"property": "binding energies and charge levels of a defect pair", "host": "silicon", "formula": "Si", "space_group": "Fd-3m", "defect": "In on a site of Si next to an interstitial O", "symbol": "In_Si–O_i", "method": "The defects' values and the gaps are calculated by DFT, and not measured. The main ones are the hybrid HSE06's, with r²SCAN's beside them where those were obtained. The program is the DFT code, a plane-wave PAW code, at 420 eV, with one mean-value k-point in each supercell. In every functional the cell is held at r²SCAN's lattice, and the host's sites and the distances between them are r²SCAN's. At each charge r²SCAN relaxed many starts in the small cell (sites, bonds made or broken, spins and random moves), and the best of those in the main cell. HSE06 then relaxed the best few at the charges that might be stable, with further starts where a carrier might settle on one atom. In the main cell the lowest states' energies add r²SCAN's change from that k-point to a 2×2×2 mesh. Charged cells have Kumagai and Oba's correction (Phys. Rev. B 89, 195205), by our own code, with the static permittivity. Band edges are the perfect crystal's in the same functional, a hybrid's from a coarse mesh plus r²SCAN's change to a fine one, and they aren't shifted to the measured gap. As a check of the size, r²SCAN's lowest structures were relaxed again in the large cell. There is no spin–orbit coupling, dispersion term or vibrational energy. Each run's spin is collinear and fixed. Open shells with no net spin were tried only on dangling bonds in a covalent crystal, or where some moments had turned over by themselves. Holes on separate anions were mostly tried only with parallel spins, so their net spin is undecided.", "known_error": "Against 60 measured levels of pairs, most of them in Si and none a deep one in an oxide, this method's HSE06 missed by 0.09 eV on average and by at most 0.42, so close levels or spins may be in the wrong order, and 14 of the 60 came out metastable or at or beyond a band's edge. Against 18 measured binding energies HSE06 missed by 0.21 eV on average and by at most 0.74, nearly always binding too strongly. Other functionals' values weren't checked against measurements. Levels in wide-gap oxides and nitrides are probably less sure, since they move with the share of exact exchange. The large cell moved about 95% of r²SCAN's levels and bindings by 0.09 eV or less, though it tends to move a layered host's further. Searching 61 defects again, with three times the random moves, found a lower state in HSE06 for 5 of them, by 0.2 to 0.5 eV, and at 7 of 183 stable charges.", "definitions": "The two parts are nearest neighbours of their kinds of site, and an interstitial lies beside its partner or on an atom beside it. A binding energy is the separate parts' energy less the pair's, so it's positive where they attract. At a fixed charge the parts share it in the cheapest way that their counted states allow, which may leave a hole (h⁺) or an electron (e⁻) to the crystal. At a given Fermi level each has its own stable charge, and electrons come and go at that level. A neutral defect is the lowest of its neutral state and its charged ones with their carriers given to the crystal, at the band's edge or self-trapped. Each charge has the lowest sites, shape and spin that were found for it, so a level may join states on unlike sites. Levels are thermodynamic. Stable charges, structures and unlabelled values are HSE06's. A level at or just beyond an edge is of a localised state, and may lie inside the real gap, above all where HSE06's is too narrow. Another functional's values are for the same charges, from its own valence band, and may lie outside its own gap. They're left out where no such state was obtained in it, or its lowest isn't counted. A state isn't counted if a carrier has over 30% of its weight spread on the far half of the atoms, so shallow, hydrogen-like levels are missing, and such a donor or acceptor shows as charged across the gap. Nor is one in which the host breaks down at an extreme charge, by joining its anions with more holes than the parts bring or by further atoms leaving their sites, though most that have a milder charge's shape do count, as do most pairs with v_O at +2. Such states weren't searched in full. A state's energy is its cell's less the perfect cell's, with its electrons exchanged at the valence band's top and no reservoir for its atoms. Its nearest atoms are in Å from its middle. An atom's moment is the spin in its share of the cell, which can be a neighbour's dangling bond's. A small v is a vacancy.", "notes_with_values_in_HSE06_unless_they_name_another_method": [], "band_gap_eV": {"HSE06": 1.14, "r2SCAN": 0.77}, "binding_energies": {"at_fixed_charge": [{"reaction": "In_Si(0) + O_i(0) + h⁺ → In_Si–O_i(+1)", "binding_eV": {"HSE06": 0.14}}, {"reaction": "In_Si(0) + O_i(0) → In_Si–O_i(0)", "binding_eV": {"HSE06": 0.03}}, {"reaction": "In_Si(-1) + O_i(0) → In_Si–O_i(-1)", "binding_eV": {"HSE06": -0.19, "r2SCAN": -0.18, "r2SCAN_in_the_large_cell": -0.17}}], "by_fermi_level_in_HSE06": [{"fermi_level": "the valence band's top", "reaction": "In_Si(0) + O_i(0) → In_Si–O_i(+1) + e⁻", "binding_eV": {"HSE06": 0.14}}, {"fermi_level": "mid-gap", "reaction": "In_Si(-1) + O_i(0) → In_Si–O_i(-1)", "binding_eV": {"HSE06": -0.19}}, {"fermi_level": "the conduction band's bottom", "reaction": "In_Si(-1) + O_i(0) → In_Si–O_i(-1)", "binding_eV": {"HSE06": -0.19}}], "between_neutral_defects_in_HSE06": {"binding_eV": {"HSE06": 0.03}, "with_their_carriers_in_the_crystal": []}}, "stable_charges_in_HSE06": [1, 0, -1], "charge_transition_levels": [{"transition": "(+1/0)", "above_valence_band_eV": {"HSE06": 0.11, "r2SCAN": -0.08, "r2SCAN_in_the_large_cell": -0.07}, "below_conduction_band_in_HSE06_eV": 1.03}, {"transition": "(0/-1)", "above_valence_band_eV": {"HSE06": 0.35, "r2SCAN": 0.17, "r2SCAN_in_the_large_cell": 0.17}, "below_conduction_band_in_HSE06_eV": 0.8}], "parts_alone": {"In_Si": {"stable_charges_in_HSE06": [0, -1], "charge_transition_levels": [{"transition": "(0/-1)", "above_valence_band_eV": {"HSE06": 0.14}, "below_conduction_band_in_HSE06_eV": 1.01}]}, "O_i": {"stable_charges_in_HSE06": [0], "charge_transition_levels": []}}, "states": [{"method": "HSE06, with r²SCAN's change to the finer mesh in its energy", "charge": 1, "stable_for_fermi_levels_eV": [0.0, 0.11], "net_spin_μB": 0, "structure": "One O lies between the sites, with 2 Si at 1.63 to 1.69 Å. One In lies on a 4-fold site of Si, with 4 Si at 2.49 to 2.86 Å and 1 O at 2.62 Å. Those two atoms are 2.62 Å apart. Of the host's other atoms, these have drawn apart: Si–Si from 2.36 to 3.10 Å.", "energy_eV": {"HSE06": -5530.94}, "of_which_Kumagai_Oba_correction_eV": 0.155, "nearest_atoms": ["O -0.89 0.89 0.35", "In 0.89 -0.89 -0.35", "Si -0.42 0.41 1.83", "Si -1.98 1.98 -0.33", "Si -0.74 -2.29 -1.59", "Si 2.30 0.74 -1.59", "Si 2.17 -2.17 1.52", "Si -0.56 3.36 -1.56", "Si -3.36 0.55 -1.56", "Si 0.97 1.98 2.79", "Si -1.98 -0.97 2.79"], "next_state_found": {"method": "HSE06, with r²SCAN's change to the finer mesh in its energy", "higher_by_eV": {"HSE06": 0.14}, "net_spin_μB": 0, "structure": "One O lies between the sites, with 2 Si at 1.74 Å and 1 In at 2.19 Å. One In lies 0.95 Å from a 4-fold site of Si, with 1 O at 2.19 Å and 4 Si at 2.44 to 3.11 Å. Those two atoms are 2.19 Å apart."}}, {"method": "HSE06, with r²SCAN's change to the finer mesh in its energy", "charge": 0, "stable_for_fermi_levels_eV": [0.11, 0.35], "net_spin_μB": 1, "structure": "One O lies between the sites, with 2 Si at 1.62 to 1.63 Å. One In lies on a 4-fold site of Si, with 4 Si at 2.51 to 2.65 Å and 1 O at 2.93 Å. Those two atoms are 2.93 Å apart. Of the host's other atoms, these have drawn apart: Si–Si from 2.36 to 3.18 Å. Its largest moments, in μB, are 0.28 on Si, 0.15 on In and 0.13 on Si.", "energy_eV": {"HSE06": -5530.826}, "of_which_Kumagai_Oba_correction_eV": 0, "nearest_atoms": ["O -1.02 1.01 0.29", "In 1.02 -1.01 -0.29", "Si -0.32 0.31 1.57", "Si -2.03 2.04 -0.47", "Si -0.64 -2.30 -1.67", "Si 2.30 0.65 -1.67", "Si 2.36 -2.36 1.36", "Si -3.33 0.53 -1.69", "Si -0.53 3.33 -1.69", "Si -1.89 -0.98 2.65", "Si 0.98 1.89 2.65", "Si -3.26 3.26 1.12"], "next_state_found": {"method": "HSE06", "higher_by_eV": {"HSE06": 0.45}, "net_spin_μB": 1, "structure": "One O lies between the sites, with 2 Si at 1.67 to 1.70 Å and 1 In at 2.44 Å. One In lies on a 4-fold site of Si, with 1 O at 2.44 Å and 3 Si at 2.50 to 2.54 Å. Those two atoms are 2.44 Å apart. Its largest moments, in μB, are 0.47 on Si."}}, {"method": "HSE06, with r²SCAN's change to the finer mesh in its energy", "charge": -1, "stable_for_fermi_levels_eV": [0.35, 1.14], "net_spin_μB": 0, "structure": "One O lies between the sites, with 2 Si at 1.62 to 1.64 Å. One In lies on a 4-fold site of Si, with 4 Si at 2.49 to 2.52 Å. Those two atoms are 3.49 Å apart. Of the host's other atoms, these have drawn apart: Si–Si from 2.36 to 3.13 Å.", "energy_eV": {"HSE06": -5530.479}, "of_which_Kumagai_Oba_correction_eV": 0.046, "nearest_atoms": ["O 0.57 1.16 1.18", "In -0.57 -1.16 -1.18", "Si -0.73 1.85 1.84", "Si 1.17 0.10 0.08", "Si -2.01 0.34 -2.59", "Si -2.01 -2.57 0.33", "Si 0.92 -2.59 -2.61", "Si 0.75 3.13 3.10", "Si 2.33 -1.24 1.57", "Si 2.33 1.59 -1.25", "Si -1.99 0.25 2.99", "Si -1.98 3.01 0.23"]}], "search": {"charges_tried": [-3, -2, -1, 0, 1, 2, 3], "r2SCAN_relaxations_in_the_small_cell": 442, "r2SCAN_relaxations_in_the_main_cell": 36, "HSE06_relaxations": 8}, "host_crystal": {"lattice": "relaxed in r²SCAN", "primitive_cell_Å": ["0.0000 2.7221 -2.7221", "-2.7221 -2.7221 0.0000", "0.0000 2.7221 2.7221"], "atoms_Å": ["Si -2.0415 0.6805 -2.0416", "Si -0.6805 2.0416 2.0416"], "static_permittivity_in_r2SCAN_xx_yy_zz": [11.7, 11.7, 11.7], "supercells": {"small": {"atoms": 64, "nearest_image_Å": 10.9}, "main": {"atoms": 216, "nearest_image_Å": 16.3, "matrix": [[-3, -6, -3], [-3, 0, 3], [-3, 0, -3]], "k_point": [0.23, -0.23, -0.25]}, "large": {"atoms": 512, "nearest_image_Å": 21.8}}}, "run_times": ["search of many r²SCAN relaxations, four at a time, in the small cell, 12 runs (64 to 65 atoms): 481 to 1,113 s each on 16 vCPUs (AMD EPYC).", "r²SCAN relaxation, in the main cell, 37 runs: 70 to 524 s each on 8 vCPUs (AMD EPYC, Intel Xeon).", "HSE06 band edges, in the primitive cell (2 atoms): 7 s on 32 vCPUs (AMD EPYC).", "r²SCAN band edges, in the primitive cell, 2 runs (2 atoms): 6 to 14 s each on 32 vCPUs (AMD EPYC).", "HSE06 relaxation, in the main cell, 9 runs: 7 to 20 s each on one H100.", "r²SCAN single point, in the main cell on 2×2×2 k-points, 11 runs: 87 to 284 s each on 16 vCPUs (AMD EPYC).", "r²SCAN single point, in the main cell, 4 runs: 68 to 138 s each on 8 vCPUs (AMD EPYC).", "r²SCAN relaxation, in the large cell: 113 s on 32 vCPUs (AMD EPYC).", "r²SCAN relaxation, in the large cell, 3 runs: 9 to 16 s each on one H100."]}